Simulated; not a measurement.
{"formula": "AgRuO3", "space_group": "R-3c", "property": "electronic permittivity and Born charges", "method": {"name": "HSE06 perturbation theory, with the ions held, on the structure from r²SCAN, in its magnetic order", "program": "dft", "known_error": "In our tests of HSE06 on 15 magnetic insulators, beside four in which it gave no value or didn't finish, the electronic permittivity was typically 6% from the measured one, and no crystal's mean error was much over 10%, except in two compounds of Eu, whose values were 20 and 51% too high, but no tested crystal had a moment on a 4d or 5d metal."}, "notes": ["The indices and the reflectance, at normal incidence, hold well below the gap and above the vibrations, and the polarisability is by Clausius and Mossotti's relation. A single permittivity is a mean over directions, and the single index and the reflectance follow from the mean electronic permittivity. The principal indices are listed lowest first, and the birefringence is their spread.", "Tensors have x along a and y in the plane of a and b, and a Born tensor is that of the atom at its site's listed position, with a row for each direction of the field.", "The structure's stability wasn't tested in HSE06.", "The remaining notes are on the crystal's structure and ground state.", "r²SCAN can choose the wrong magnetic order, or give one to a crystal that really has none."], "caution": "Some of these results are doubtful; see the notes after them.", "structure": {"cell": {"a": 5.23, "c": 32.234}, "sites": [["Ag", "12c", 0, 0, 0.0694], ["Ru", "12c", 0, 0, 0.1687], ["O", "36f", 0.006, 0.3833, 0.0331]], "relaxed_in": "r²SCAN", "starting_structure": "a calculated one from the Open Quantum Materials Database"}, "values": {"electronic_permittivity": 8.96, "refractive_index": 2.99, "principal_refractive_indices": [2.515, 3.205, 3.205], "birefringence": 0.691, "reflectance_below_the_gap": 0.249, "electronic_polarisability_Å3_per_formula_unit": 11.0, "electronic_permittivity_tensor": [[10.3, 0, 0], [0, 10.3, 0], [0, 0, 6.32]], "born_charges_e": [{"site": "Ag", "mean": 1.4, "tensor": [[1.25, -0.02, 0], [0.02, 1.25, 0], [0, 0, 1.71]]}, {"site": "Ru", "mean": 6.93, "tensor": [[8.72, -0.04, 0], [0.04, 8.72, 0], [0, 0, 3.34]]}, {"site": "O", "mean": -2.78, "tensor": [[-4.34, -1.62, -0.3], [-1.54, -2.31, 0.43], [-0.36, 0.34, -1.69]]}]}, "ground_state": {"method": "r²SCAN", "program": "dft", "energy_above_hull_meV_per_atom": 0, "magnetic_order": "antiferromagnetic"}, "notes_on_the_results": {"notes": ["Where the gap without exact exchange is narrow or closed, as it is here, HSE06's electronic permittivity can be far off.", "The remaining notes are on the crystal's structure and ground state.", "Without a U, the gap in r²SCAN of a compound with moments on an open d shell can be several times too narrow.", "The ground state leaves out spin–orbit coupling, which is strong on Ru, and can change or remove the moments, and with them the order and any gap."]}, "run_times": {"this_property": ["HSE06 single point (20 atoms, 49 k-points, spin-polarised): 99 s on 16 vCPUs (Intel Xeon).", "HSE06 DFPT permittivity and Born charges with their ground state (20 atoms, 49 k-points, further k-points of its own for the field's response, spin-polarised): 5.5 min on 32 vCPUs (AMD EPYC).", "Together these used 3.3 vCPU-hours."]}}